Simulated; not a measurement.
{"formula": "LaU2O7", "space_group": "P2_1/m", "property": "orbital make-up of the electronic states", "method": {"name": "r²SCAN+U (U = 1 eV on uranium), with Löwdin's projections of the states", "program": "dft", "known_error": "We haven't tested it with a U on an f shell, and without a U another choice of orbitals often changes a share by 10 to 60% of itself, and typically moves a centre by 0.1 eV, or by 0.3 for an early metal's d and 0.7 for a metal's p."}, "notes": ["The DFT code projects the states on free atoms' orbitals, made orthogonal by Löwdin's method, and our own script averages over energy, so counts and shares are approximate.", "A shell's centre is the mean energy of the middle 80% of its filled states, over all its element's atoms, and its marks are the means around their 10% and 90% points. Its count includes its share of the bonds, so a formally empty shell has one too.", "What a shell has below the lowest energy that is counted, as in the 2s bands of N, O and F, is left out, so its count can be short.", "Energies are from the valence-band top, and states are counted down to −12 eV. A shell may have gaps between its marks, so its centre is a mean and needn't be a level. Weight in a distant band can pull a mark far out, and the centre too.", "The U lowers the filled states of the shell that it acts on and raises the empty ones, so these figures depend on its size.", "In reality the 5f states of U are much changed by spin–orbit coupling and by correlation, which are left out, so their figures are only a rough guide.", "The shares of the highest filled and the lowest empty state are means over any states that are degenerate with them. Those within 0.3 eV can differ, since a flatter band nearby can outweigh that state.", "The rest of the states lies in shells that aren't named, such as most elements' outer s, or in no orbital, as between the atoms. Most metals' empty p shells aren't projected on, so their neighbours' counts and shares take in part of that weight.", "The d shells of La and U are wide enough to take in part of the neighbours' states, so their weight in the filled states can be too high.", "The f shell of La is empty in the free atom, so its count is mixed in from other states, and its weight in the filled states depends much on the projection.", "The remaining notes are on the crystal's structure and ground state.", "The ground state's moments on uranium are the spins alone, without the orbital moments that spin–orbit coupling brings. The real moments on uranium, and their order, may be quite different, or they may vanish.", "In our tests on UO₂, CeO₂ and CeF₃, the gap in r²SCAN+U was about 1 to 3 eV too narrow (against the measured gaps in Chen and Kaltsoyannis, J. Phys. Chem. C 126, 11426, 2022; Lukens et al., Chemical Science, 2023; and Itoh et al., Journal of Luminescence, 2009).", "With spin–orbit coupling a gap in r²SCAN+U is usually too narrow, so it needn't be nearer the real one than the gap without.", "r²SCAN+U can choose the wrong magnetic order, or give one to a crystal that really has none.", "With a U, an order of the f orbitals can distort a crystal far more than it really does."], "caution": "The crystal's structure or ground state is in some doubt; see the notes after the results.", "values": {"filled_shells": {"La 5d": {"electrons_per_atom": 1.1, "centre_eV": -4.17, "lower_mark_eV": -5.4, "upper_mark_eV": -2.7}, "La 4f": {"electrons_per_atom": 0.2, "centre_eV": -3.01, "lower_mark_eV": -4.5, "upper_mark_eV": -2.1}, "U 6d": {"electrons_per_atom": 1.5, "centre_eV": -4.62, "lower_mark_eV": -5.7, "upper_mark_eV": -2.7}, "U 5f": {"electrons_per_atom": 2.4, "centre_eV": -2.63, "lower_mark_eV": -4.4, "upper_mark_eV": -0.4}, "O 2p": {"electrons_per_atom": 4.6, "centre_eV": -3.4, "lower_mark_eV": -5.2, "upper_mark_eV": -1.8}}, "shares_within_0.3_eV_of_the_valence_band_top_percent": {"U 5f": 76, "O 2p": 21, "U 6d": 1, "the rest": 2}, "shares_within_0.3_eV_of_the_conduction_band_bottom_percent": {"U 5f": 92, "O 2p": 6, "the rest": 1}, "shares_of_the_highest_filled_state_percent": {"U 5f": 68, "O 2p": 29, "the rest": 2}, "shares_of_the_lowest_empty_state_percent": {"U 5f": 96, "O 2p": 2, "the rest": 1}, "other_spins_edge_below_the_valence_band_top_eV": 1.3, "other_spins_edge_above_the_conduction_band_bottom_eV": 0.07, "top_and_bottom_have_opposite_spins": false}, "structure": {"cell": {"a": 6.836, "b": 3.816, "c": 10.65, "beta": 101.46}, "sites": [["La", "2e", 0.2486, 0.25, 0.0002], ["U", "2e", 0.6788, 0.25, 0.3015], ["U", "2e", 0.8196, 0.25, 0.6968], ["O", "2e", 0.0204, 0.25, 0.3334], ["O", "2e", 0.1837, 0.25, 0.7613], ["O", "2e", 0.334, 0.25, 0.2451], ["O", "2e", 0.4641, 0.25, 0.6553], ["O", "2e", 0.6089, 0.25, 0.0982], ["O", "2e", 0.7549, 0.25, 0.4938], ["O", "2e", 0.8881, 0.25, 0.9039]], "relaxed_in": "r²SCAN+U (U = 1 eV on uranium)", "starting_structure": "a calculated one from the Alexandria database"}, "ground_state": {"method": "r²SCAN+U", "program": "dft", "energy_above_hull_meV_per_atom": 49, "magnetic_order": "ferromagnetic"}, "notes_on_the_results": {"notes": ["The remaining notes are on the crystal's structure and ground state.", "The crystal's relaxation began in space group R-3m with 10 atoms in the primitive cell, and didn't keep that symmetry.", "The electrons with a U may settle in several states, and this is the lowest that a search found in this cell."]}, "run_times": {"this_property": ["r²SCAN+U single point with density of states (20 atoms, 120 k-points, 810-point k-mesh for the density of states, spin-polarised): 2.9 min on 16 vCPUs (AMD EPYC)."]}}